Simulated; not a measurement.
{"formula": "Sr2ScPt7P3", "space_group": "I-4m2", "property": "optical response and colour of a metal", "method": {"name": "r²SCAN", "program": "dft", "known_error": "In our tests on 21 metals, its reflectance near 633 nm missed the measured one by 4 percentage points in the median, but by 19 to 28 in copper, TiN and AuAl₂, and in an earlier test by 38 in VN."}, "notes": ["The spectrum is that of independent particles, without local fields or spin–orbit coupling. The free electrons' damping isn't calculated, but taken as 0.1 eV. The transitions between bands are smeared by 0.1 eV, and their lifetimes, which would smooth peaks and dips, are left out.", "A reflectance is a flat surface's at normal incidence, and the colour is that of its mirror reflection in daylight. They and ε are means over polarisations. The film is free-standing and has that mean ε, and the sunlight is AM1.5G. The sphere is far smaller than the wavelength, and a value for a range is a mean over photon energy.", "The lowest plasmon is taken as the first energy at which ε₁ rises through zero with an ε₂ under 2, or under 5 if that zero is sharp. The strongest peak of energy loss can lie far higher. Over 8 eV ε₁ often grazes zero, so the plasmon can be many eV wide, and another zero could have counted. Its energy hasn't been tested against measurement."], "structure": {"cell": {"a": 4.108, "c": 27.289}, "sites": [["Sr", "4e", 0, 0, 0.1661], ["Sc", "2a", 0, 0, 0], ["Pt", "2b", 0, 0, 0.5], ["Pt", "4e", 0, 0, 0.293], ["Pt", "4f", 0, 0.5, 0.0712], ["Pt", "4f", 0, 0.5, 0.5726], ["P", "2c", 0, 0.5, 0.25], ["P", "4e", 0, 0, 0.3793]], "relaxed_in": "r²SCAN", "starting_structure": "a calculated one, made by putting other elements into a structure from the Materials Project or the Crystallography Open Database and relaxing it with the learned potential PET-OMat"}, "values": {"unscreened_plasma_energy_of_free_electrons_eV": 2.49, "least_unscreened_plasma_energy_over_polarisations_eV": 1.36, "polarisation_of_plasmon_and_onset": "across c", "lowest_plasmon_eV": 14.32, "interband_onset_eV": null, "reflectance_percent": {"450 nm": 44, "550 nm": 54, "633 nm": 55, "650 nm": 57}, "permittivity_at_633_nm": {"ε1": -2.3, "ε2": 19}, "interband_ε2": {"0.5 eV": 30, "0.75 eV": 27, "1 eV": 42, "1.25 eV": 35, "1.5 eV": 30, "2 eV": 19, "3 eV": 12, "5 eV": 7.6}, "plasmonic_quality_−ε1/ε2_at_633_nm": 0.12, "colour_CIELAB": {"L*": 78, "a*": -2, "b*": 9, "C*": 9}, "sunlight_absorbed_by_an_opaque_piece_percent": 45, "daylight_through_a_10_nm_film_percent": 27, "width_of_hyperbolic_range_eV": 0.0, "absorption_of_a_small_sphere_in_water_um2_per_um3": {"400 to 700 nm": 17, "700 to 1350 nm": 4.1}, "mean_interband_ε2_from_800_to_2500_nm": 33}, "ground_state": {"method": "r²SCAN", "program": "dft", "energy_above_hull_meV_per_atom": 0, "magnetic_order": "none"}, "notes_on_the_results": {"notes": ["The free electrons' plasma energy is 2.49 eV (2.9 across c and 1.4 along c). The plasmon is given for light polarised across c, where the crystal conducts best. That polarisation's ε₁ first rises through zero at 0.53 eV, but with an ε₂ of 36 that is too damped to count as a plasmon. The lowest zero that is sharp, or has little loss, is the plasmon at 14.32 eV.", "Up to 8 eV, the mean ε₂ of the transitions between bands has a local peak of 42 at 1.0 eV. For light polarised across c, the ε₂ of the transitions between bands is already over 1 at 0.3 eV, the lowest energy that is looked at, so no onset is given. A clear window, in which it stays under 1 just above the plasmon, is looked for only where the plasmon lies under 5 eV.", "At 633 nm, by axis, ε is −4.7 + 21i across c and 2.3 + 16i along c. Depending on the polarisation, it reflects 59% across c and 48% along c, a contrast of 12 points by the unrounded values.", "The absorption of a small sphere of it in water has no strong, clear peak between 0.5 and 5 eV, but rises to 61 μm² per μm³ by 5 eV. The sphere's plasmon needs ε₁ near −3.5 and a small ε₂.", "From 2.81 eV to 4.18 eV, ε₁ is negative for one polarisation and positive for another, and that is the widest of several such stretches. But to count as hyperbolic it has to be larger in size than ε₂ in both, and no such range is 0.05 eV wide. Within that stretch it comes nearest at 3.02 eV, where ε is 1.6 + 10i across c and −2.4 + 15i along c."]}, "run_times": {"this_property": ["r²SCAN single point with independent-particle optics (13 atoms, 256 k-points, 128-point k-mesh for the optics, 207 bands, k·p interpolation between the k-points): 2.8 min on 4 vCPUs (AMD EPYC)."]}}